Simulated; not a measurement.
{"formula": "Cs3TlV2Cl9", "space_group": "C2/m", "property": "magnetic ordering temperature, exchange couplings and magnons", "method": {"name": "r²SCAN+U+rVV10 (U = 1 eV on V) fit to collinear orders' energies, with a classical Monte Carlo", "program": "The DFT code and UppASD 6.0.2", "known_error": "On oxides and fluorides with a U it was mostly too low, and came within a quarter of the measured ordering temperature for 7 of 9 in our first test but only 1 of 11 in a second, where it gave 0.1 to 2 times the measured one, and it was far too high for a ferromagnetic iodide."}, "notes": ["These values belong to the calculated collinear order, which may well not be the real one, and another order would have others.", "The couplings are from the energies of collinear orders, with the relaxed crystal held. 19 runs were made, in cells of up to 60 atoms. The k-meshes have 12 to 24 points.", "The Curie–Weiss temperature is much rougher than an ordering temperature, and can have the wrong sign where couplings compete.", "A coupling's neighbours are the number of such pairs that an atom of its first site has, on average.", "With the same couplings, quantum spins S would have mean-field and Curie–Weiss temperatures (S + 1)/S times as large as these classical ones.", "With a U the couplings and magnons may still be too strong. Classical spins order too low, which can hide that in the temperature.", "The values leave out spin–orbit coupling.", "The remaining notes are on the crystal's structure and ground state.", "In our tests on five chlorides and bromides, the gap in r²SCAN with a U was up to 1.5 eV too narrow.", "r²SCAN+U+rVV10 can choose the wrong magnetic order, or give one to a crystal that really has none.", "With a U, an order of the d orbitals can distort a crystal far more than it really does."], "caution": "Some of these results are doubtful; see the notes after them.", "values": {"neel_temperature_K": 9.4, "mean_field_temperature_K": 106, "curie_weiss_temperature_K": 71, "model_keeps_the_order": true, "magnon_bandwidth_meV": 58, "mean_spins_with_what_they_induce_μB": {"V": 2.5}, "chief_couplings": [{"pair": "V–V", "distance_Å": 4.97, "neighbours": 1, "spins": "parallel", "J_meV": 23.8}, {"pair": "V–V", "distance_Å": 5.09, "neighbours": 2, "spins": "opposed", "J_meV": 1.8}, {"pair": "V–V", "distance_Å": 7.29, "neighbours": 4, "spins": "opposed", "J_meV": -2.1}, {"pair": "V–V", "distance_Å": 7.35, "neighbours": 2, "spins": "parallel", "J_meV": -5.3}, {"pair": "V–V", "distance_Å": 8.87, "neighbours": 2, "spins": "parallel", "J_meV": 5.2}, {"pair": "V–V", "distance_Å": 8.91, "neighbours": 1, "spins": "parallel", "J_meV": -0.6}]}, "structure": {"cell": {"a": 12.593, "b": 7.352, "c": 9.339, "beta": 90.4}, "sites": [["Cs", "2a", 0, 0, 0], ["Cs", "4i", 0.3321, 0, 0.3369], ["Tl", "2c", 0, 0, 0.5], ["V", "4i", 0.3355, 0, 0.852], ["Cl", "2b", 0, 0.5, 0], ["Cl", "4e", 0.25, 0.25, 0], ["Cl", "4i", 0.1813, 0, 0.7044], ["Cl", "8j", 0.0889, 0.2703, 0.297]], "relaxed_in": "r²SCAN+U+rVV10 (U = 1 eV on V)", "starting_structure": "a calculated one from the Alexandria database"}, "ground_state": {"method": "r²SCAN+U+rVV10", "program": "dft", "energy_above_hull_meV_per_atom": 49, "magnetic_order": "antiferromagnetic"}, "notes_on_the_results": {"notes": ["They are fitted to E = −Σ J e·e over pairs of unit vectors, so a positive J favours parallel spins. There are 9 couplings, out to 9.3 Å, which take in those of longer bonds. Of the couplings, 3 are too small to tell from none, and taken as none. The fit misses the energies by 0.34 meV per spin, where those energies span 42 meV per spin. With only 7 of the couplings it misses by 0.42, so the others may be standing in for something else, and the results are rough.", "All of one atom's couplings add up to: V +27.5 meV. In such a sum each counts as positive where it favours this order. In the model, parallel spins lie 4.6 meV per spin above this order, with the structure held.", "In the model this order is stable against every small turn, so no spiral, canting or other order lies lower.", "In one direction its order has next to no stiffness, since its layers or chains are hardly coupled or since couplings cancel, and a lone layer or chain of such spins never quite orders. So the Monte Carlo's figure is only an estimate: the temperature at which the order spreads across the finite sample that was simulated, or across one of its layers. Whether and where the real crystal orders would depend on its anisotropy and on quantum fluctuations, which are left out. Couplings that oppose this order cancel 35% of those that favour it. The Monte Carlo's figure is sensitive to errors in that share.", "The magnons are from linear spin-wave theory without anisotropy, and long waves travel at 1.9 km/s in the fastest direction. The long waves' speed in the slowest direction couldn't be settled. But the long waves depend too much on distant couplings for that to be given as a value.", "The remaining notes are on the crystal's structure and ground state.", "The crystal's relaxation began in space group P-3m1 with 15 atoms in the primitive cell, and didn't keep that symmetry."]}, "run_times": {"this_property": ["r²SCAN+U+rVV10 single point, 19 runs (spin-polarised): from 18 s to 2.0 min (both of those: 60 atoms, 12 k-points) on 16 vCPUs, summing to 17 min.", "UppASD, classical Heisenberg Monte Carlo temperature scan with the model's ground state and spin waves, 2 runs (4 spins and 24 couplings per cell, supercells of some thousands of spins): 55 s to 10 min each on 16 vCPUs (AMD EPYC).", "Together these used 7.5 vCPU-hours."]}}